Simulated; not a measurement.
{"formula": "Sr3Ga3NbSi2O14", "space_group": "P321", "property": "band gap", "method": {"name": "HSE06, without phonons or spin–orbit coupling, but for the values that name the coupling", "program": "dft"}, "notes": ["HSE06's band edges were sought on its k-mesh, at points where the ground state's bands lie at or near their edges, and where its own levels pointed to a narrower gap. So a place that symmetry doesn't fix is usually taken from those bands, and is only rough.", "Coordinates of k are in the reciprocal axes of the conventional cell."], "caution": "The crystal's structure or ground state is in some doubt; see the notes after the results.", "values": {"band_gap_eV": 5.35, "gap_type": "indirect", "valence_top_at": "near k = (0, 0, 0.33)", "conduction_bottom_at": "Γ", "least_direct_gap_eV": 5.43, "least_direct_gap_at": "near k = (0.13, 0.07, 0)", "band_gap_with_spin_orbit_eV": 5.35}, "structure": {"cell": {"a": 8.3, "c": 5.081}, "sites": [["Sr", "3e", 0.4281, 0, 0], ["Ga", "3f", 0.746, 0, 0.5], ["Nb", "1a", 0, 0, 0], ["Si", "2d", "1/3", "2/3", 0.464], ["O", "2d", "1/3", "2/3", 0.7782], ["O", "6g", 0.0941, 0.2217, 0.7682], ["O", "6g", 0.1668, 0.6927, 0.3305]], "relaxed_in": "r²SCAN", "starting_structure": "a calculated one from the Materials Project"}, "ground_state": {"method": "r²SCAN", "program": "dft", "energy_above_hull_meV_per_atom": 0, "band_gap_eV": 4.23, "magnetic_order": "none"}, "notes_on_the_results": {"notes": ["Spin–orbit coupling doesn't change the gap in r²SCAN on this structure, and so is taken not to change HSE06's.", "The remaining notes are on the crystal's structure and ground state.", "Learned potentials relaxed some other structures of this formula and put them higher, and DFT didn't calculate them, so one may still be lower."], "on_the_method": {"known_error": "In our tests on 35 oxides of early transition metals to which it gave over 4 eV, HSE06's gap was always wider than the measured one, mostly an edge of absorption, by 1.0 eV on average."}}, "run_times": {"this_property": ["HSE06 single point with band energies (23 atoms, 36 k-points, bands at 7 k-points): 54 s on 16 vCPUs (AMD EPYC).", "r²SCAN+SOC single point with band energies (23 atoms, 36 k-points, with a search for the band edges over many further k-points): 68 s on 16 vCPUs (AMD EPYC).", "Together these used 33 vCPU-minutes.", "Of these, the runs added for a study of the band edges with spin–orbit coupling (methods run: r²SCAN+SOC) used 18 vCPU-minutes.", "A calculation may also rest on runs that weren't added for it."]}}